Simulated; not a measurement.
{"material": "amorphous Ge₃₂Se₂₈Te₂₁S₁₉", "nominal_atomic_percent": {"Ge": 32.0, "S": 19.0, "Se": 28.0, "Te": 21.0}, "how_its_cells_were_made": "A learned potential (a NEP) cooled 6 melts of about 100 atoms (starting temperature 1200 K) at 0.7 K/ps, under 0.3 GPa, and another, PET-MAD, annealed them. VASP, in r²SCAN+rVV10 without spin, then relaxed each glass's atoms and volume at 0 K. The melts were cooled under a load, which was chosen to bring six trial glasses near their measured densities. So fast a quench leaves more disorder than a real glass has, and the composition may really crystallise or unmix.", "cell": "Number 3 of 6. One cell's values scatter about the glass's.", "atoms_in_the_cell": {"Ge": 32, "S": 19, "Se": 28, "Te": 21}, "structure": {"method": "A learned potential's quench, last relaxed in r²SCAN+rVV10 by our DFT code.", "cubic_cell_side_angstrom": 14.497, "positions_angstrom": {"Ge": [[8.26, 6.75, 4.72], [4.25, 3.74, 1.27], [13.27, 0.2, 9.83], [12.75, 3.17, 1.65], [6.89, 13.69, 6.02], [9.66, 8.84, 2.33], [3.71, 13.11, 1.76], [6.61, 1.76, 9.27], [1.99, 9.65, 7.83], [8.46, 7.04, 10.9], [1.18, 5.15, 0.95], [0.78, 6.28, 9.27], [9.3, 0.54, 11.2], [11.64, 9.84, 5.04], [1.72, 5.19, 3.38], [0.79, 2.96, 10.71], [4.19, 10.46, 14.46], [10.15, 8.56, 13.32], [7.86, 3.17, 4.27], [11.08, 2.25, 4.52], [13.26, 8.89, 8.46], [12.32, 2.76, 12.5], [4.78, 10.84, 7.27], [3.79, 4.25, 9.44], [12.79, 9.94, 0.85], [9.63, 7.45, 7.43], [4.44, 7.21, 0.87], [14.49, 2.58, 4.81], [7.09, 1.37, 1.73], [10.08, 13.2, 4.23], [0.16, 12.21, 1.78], [2.97, 12.92, 12.86]], "S": [[9.23, 9.92, 0.39], [2.85, 2.28, 10.07], [11.96, 12.16, 4.73], [0.44, 10.02, 1.41], [5.12, 1.74, 0.7], [9.4, 2.87, 5.83], [10.57, 0.61, 3.13], [12.69, 1.85, 5.96], [8.29, 7.06, 2.49], [10.32, 6.4, 5.56], [5.04, 12.55, 14.23], [0.11, 4.81, 4.89], [11.49, 4.05, 3.27], [5.6, 8.74, 14.19], [3.83, 8.86, 6.8], [2.7, 10.62, 12.82], [0.64, 5.13, 11.2], [5.66, 5.33, 0.54], [13.3, 6.56, 8.32]], "Se": [[11.94, 8.24, 2.32], [9.23, 9.93, 4.35], [0.03, 1.85, 2.55], [10.9, 9.47, 7.68], [2.87, 11.83, 8.31], [8.97, 1.47, 9.05], [8.4, 12.37, 2.68], [11.6, 1.77, 0.18], [3.42, 10.7, 2.15], [9.78, 5.92, 9.23], [2.37, 3.39, 14.39], [13.66, 2.41, 9.06], [0.58, 13.65, 10.9], [9.19, 13.5, 6.44], [12.48, 9.01, 13.18], [1.55, 13.69, 0.45], [3.62, 3.76, 3.58], [2.12, 7.47, 3.96], [0.17, 1.9, 12.69], [9.43, 9.22, 11.16], [0.12, 9.43, 6.42], [11.63, 0.29, 11.74], [12.35, 12.27, 1.03], [1.68, 1.61, 6.12], [13.39, 5.1, 0.38], [2.3, 5.19, 7.81], [6.59, 5.03, 4.78], [8.4, 3.32, 1.97]], "Te": [[5.94, 3.91, 8.01], [14.02, 11.32, 9.92], [4.49, 5.5, 11.61], [5.64, 11.69, 4.96], [2.67, 0.09, 4.3], [2.06, 7.31, 14.35], [1.7, 8.53, 10.17], [6.98, 10.58, 8.72], [6.23, 11.83, 11.12], [5.83, 1.62, 11.77], [8.26, 2.28, 12.86], [8.79, 12.53, 11.66], [5.89, 7.47, 10.38], [9.24, 6.11, 13.24], [4.57, 7.59, 3.44], [8.38, 13.93, 0.67], [6.16, 1.13, 4.23], [12.7, 12.97, 8.04], [0.99, 12.44, 4.3], [7.16, 7.99, 6.78], [5.36, 14.33, 7.98]]}}, "density": {"method": "The volume that VASP's r²SCAN+rVV10 gave after the learned potential's quench.", "known_error": "It was about 4% under the measured density in 32 chalcogenide glasses and films.", "g_per_cm3": 4.26}, "thermal_conductivity": {"method": "Calculated by the harmonic theory of Allen and Feldman, in r²SCAN+rVV10 without spin, by our plane-wave PAW DFT code. That relaxed the cell's atoms again at its volume, to 0.003 eV/Å, and found its force constants by perturbation theory, at 300 eV and Γ. They were interpolated to 4×4×4 wavevectors, with the long-ranged forces of the Born charges. A mode's diffusivity sums its couplings to the others by the heat flux, and we gave that sum's delta function a Gaussian's standard deviation of 0.44 meV, which is four spacings of the lower half of the modes. The modes have Bose–Einstein statistics, and the structure is frozen at every temperature. Anharmonicity, the long free paths of sound waves, any electrons' heat and a film's interfaces are left out.", "known_error": "It usually reads low, and it failed its check on changes. For about 35 chalcogenide glasses and films at room temperature, it gave a median of about 0.75 of the measured value, and 0.6 to 1.15 for eight in ten. Most bulk selenides read about 0.7, as did Ge₂Sb₂Te₅, the best-measured film, while one laboratory's films and two Te-rich glasses mostly read high. It followed the changes among bulk Ge–Ga–Se glasses, but among like tellurides it did worse than assuming none. Other temperatures are unchecked, and many such glasses soften or crystallise below 600 K.", "at_300_k_w_per_m_k": 0.139, "along_x_y_and_z_at_300_k_w_per_m_k": [0.153, 0.145, 0.118], "by_temperature_w_per_m_k": {"100 K": 0.125, "150 K": 0.132, "200 K": 0.136, "250 K": 0.138, "300 K": 0.139, "400 K": 0.14, "500 K": 0.141, "600 K": 0.141}}, "dielectric_response": {"method": "Perturbation theory in r²SCAN+rVV10 by our DFT code, on one shifted k-point, with the ions' part from the harmonic modes at Γ. One soft mode can dominate that part in a cell.", "known_error": "These weren't checked against measurements, and defect levels in a quenched cell's gap can inflate them. In 99 chalcogenide cells the electronic constant was a median 6% above that of a method in VASP, and the static one 9%. In this cell, the program warned that the k-points may be too few for this response.", "electronic_dielectric_constant": 7.6, "static_dielectric_constant": 11.5, "mean_born_charges_e": {"Ge": 2.4, "S": -1.71, "Se": -1.32, "Te": -0.36}}, "run_times": ["r²SCAN+rVV10 relaxation, perturbation theory with a field and Allen–Feldman sums in our DFT code (100 atoms): 877 s on 16 vCPUs (AMD EPYC)."]}